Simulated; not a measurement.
{"formula": "Ni3Sn", "space_group": "P6_3/mmc", "property": "relaxed structure and formation energy", "method": {"name": "r²SCAN", "program": "dft", "known_error": "On alloys and other crystals with few anions or none in our tests, it missed measured formation enthalpies by 0.05 eV per atom and volumes by 1.5% on average."}, "notes": ["A learned potential took the relaxation's first steps, and DFT finished it. No distortion of lower symmetry was looked for, except any that an order of spins or orbitals brings, so the crystal may be unstable against one.", "The values with spin–orbit coupling rest on a further run, with no atom moved. All the others leave it out.", "The hull is built from a list of measured and predicted phases of these elements, in the same method. Most of those were relaxed by a learned potential and then loosely by DFT, which in a few left the potential's cell as it was.", "In our tests the cohesive energies of 22 transition metals missed by 0.4 eV per atom on average, and a compound carries its elements' errors in proportion.", "The states at the Fermi level are averaged over about 0.1 eV.", "The formation energy is relative to ferromagnetic fcc Ni and grey Sn.", "r²SCAN puts grey tin, the reference for Sn, about 0.1 eV per atom too far below white tin, the metal (against the real difference in Mehl et al., arXiv:2010.07168). So a metal's formation energy can be about 0.1 eV too high for each Sn atom, as our fit to measured intermetallics also finds, with a wide scatter. That changes its energy above the hull only where elemental Sn is a competing phase."], "values": {"formation_energy_eV_per_atom": -0.127, "energy_above_hull_meV_per_atom": 8, "cohesive_energy_eV_per_atom": 4.43, "band_gap_eV": 0.0, "states_at_fermi_level_per_eV_per_atom": 0.51, "unenhanced_sommerfeld_coefficient_mJ_per_K2_per_mol_of_atoms": 1.2, "density_g_per_cm3": 9.77, "volume_Å3_per_atom": 12.53, "magnetic_order": "none", "formation_energy_with_spin_orbit_eV_per_atom": -0.126, "band_gap_with_spin_orbit_eV": 0.0, "states_at_fermi_level_with_spin_orbit_per_eV_per_atom": 0.51, "dimensions_of_bonding": 3, "is_polar": false, "nearest_neighbours_Å": {"Ni–Ni": 2.51, "Ni–Sn": 2.62}, "neighbours": {"Ni": "8 Ni (2 at 2.51, 4 at 2.55 and 2 at 2.74 Å) and 4 Sn (2 at 2.62 and 2 at 2.63 Å) [anticuboctahedron]", "Sn": "12 Ni (6 at 2.62 and 6 at 2.63 Å) [anticuboctahedron]"}, "shortest_distances_of_other_pairs_Å": {"Sn–Sn": 3.69}, "lowest_mixture_of_other_formulas": [{"formula": "Ni3Sn2", "space_group": "Pnma", "share_of_atoms": 0.625, "formation_energy_eV_per_atom": -0.215, "structure_is_from": "the Materials Project"}, {"formula": "Ni", "share_of_atoms": 0.375}], "energy_above_that_mixture_meV_per_atom": 8}, "measured": ["Measured at an unlisted temperature: a = 5.295 Å and c = 4.247 Å (Lyubimtsev et al., Journal of Alloys and Compounds 340, 167, 2002; COD 1534846). The relaxed volume is 2.8% smaller. In the measured cell, the relaxed fractional coordinates put every atom within 0.02 Å of its measured place.", "The measured enthalpy of formation is −0.243 eV per atom, taken here to be of the form with space group P6_3/mmc (quoted by Ramos de Debiaggi et al., Journal of Alloys and Compounds, 2013).", "The measured Sommerfeld coefficient is 9 mJ/K² per mole of formula units, from the heat capacity, on a polycrystal (Ye et al., Nature Physics, 2024).", "The measured isomer shift of its Sn atoms is 1.5 mm/s, against SnO₂ (quoted by Velten, thesis, 2021).", "A measured enthalpy of formation is usually for about 298 K, and from the elements in their standard states. It includes zero-point motion and the heat that the compound and its elements take up from 0 K, which a calculated formation energy leaves out.", "Measured: Sommerfeld coefficient 2.25 mJ/(K² mol of atoms) (from the heat capacity, on a polycrystal).", "Measured: band gap 0 eV (metallic, no gap).", "Measured: formation enthalpy -93.8 kJ/mol.", "Measured: formation enthalpy -93.8 kJ/mol, or -0.243 eV/atom (LT, 298 K).", "Measured: volume 12.89 Å³/atom (diffraction)."], "structure": {"cell": {"a": 5.245, "c": 4.207}, "sites": [["Ni", "6h", 0.8406, 0.6812, 0.25], ["Sn", "2c", "1/3", "2/3", 0.25]], "relaxed_in": "r²SCAN", "before_relaxation": {"source": "a measured one from the Crystallography Open Database", "space_group": "P6_3/mmc", "cell": {"a": 5.295, "c": 4.247}, "sites": [["Ni", "6h", 0.8392, 0.6784, 0.25], ["Sn", "2c", "1/3", "2/3", 0.25]]}}, "notes_on_the_results": {"notes": ["Another structure of this formula, a measured one (COD 9014799) in space group Pm-3m, lies 2 meV per atom below the crystal, which counts as a tie, and has nearly the same volume.", "The relaxed crystal is itself among the listed phases, one from the Materials Project, and the Materials Project or the COD lists a sample in its space group.", "No lower state came from starting with parallel spins."]}, "run_times": {"relaxation_and_ground_state": ["r²SCAN single point, 5 runs (8 atoms): from 4 s (441 k-points, light settings) to 31 s (441 k-points, spin-polarised, light settings) on 4 vCPUs (AMD EPYC), summing to 81 s.", "r²SCAN relaxation (8 atoms, 441 k-points, 5 steps): 29 s on 4 vCPUs (AMD EPYC).", "r²SCAN single point with band energies (8 atoms, 640 k-points, bands at 209 k-points): 19 s on 4 vCPUs (AMD EPYC).", "r²SCAN single point with density of states (8 atoms, 252 k-points, 2,016-point k-mesh for the density of states): 13 s on 4 vCPUs (Intel Xeon 6975P-C).", "r²SCAN+SOC single point with density of states (8 atoms, 252 k-points, 2,016-point k-mesh for the density of states): 2.5 min on 4 vCPUs (Intel Xeon 6975P-C).", "Together these used 19 vCPU-minutes."]}}